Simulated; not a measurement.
{"formula": "Sr2Pd2Ag3", "space_group": "C2/m", "property": "relaxed structure and formation energy", "method": {"name": "r²SCAN", "program": "dft", "known_error": "On alloys and other crystals with few anions or none in our tests, it missed measured formation enthalpies by 0.05 eV per atom and volumes by 1.5% on average. Its competing phases and elements may have used any of our builds. Put on one zero, their energies agreed within 0.13 meV per atom in nine of ten, but about one magnetic run in fifty ended in another state."}, "notes": ["A learned potential took the relaxation's first steps, and DFT finished it. No distortion of lower symmetry was looked for, except any that an order of spins or orbitals brings, so the crystal may be unstable against one.", "The hull is built from a list of measured and predicted phases of these elements, in the same method. Most of those were relaxed by a learned potential and then loosely by DFT, which in a few left the potential's cell as it was.", "In our tests the cohesive energies of 22 transition metals missed by 0.4 eV per atom on average, and a compound carries its elements' errors in proportion.", "The states at the Fermi level are averaged over about 0.1 eV.", "A label such as Ag1 counts that element's sites, in the structure's order.", "The formation energy is relative to fcc Sr (ferromagnetic in r²SCAN, unlike the real metal; the moments lower that metal by about 8 meV per Sr atom), fcc Pd (ferromagnetic in r²SCAN, unlike the real metal; the moments lower that metal by about 10 meV per Pd atom) and fcc Ag.", "Our list of phases has no other structure of this formula, so none was compared."], "structure": {"cell": {"a": 10.355, "b": 4.279, "c": 7.247, "beta": 99.49}, "sites": [["Sr", "4i", 0.3766, 0, 0.6691], ["Pd", "4i", 0.0866, 0, 0.662], ["Ag", "2a", 0, 0, 0], ["Ag", "4i", 0.3103, 0, 0.1049]], "relaxed_in": "r²SCAN", "before_relaxation": {"source": "a calculated one from the Alexandria database", "space_group": "C2/m", "cell": {"a": 10.54, "b": 4.595, "c": 7.008, "beta": 104.44}, "sites": [["Sr", "4i", 0.384, 0, 0.6664], ["Pd", "4i", 0.0953, 0, 0.6707], ["Ag", "2a", 0, 0, 0], ["Ag", "4i", 0.2917, 0, 0.1114]]}}, "values": {"formation_energy_eV_per_atom": -0.357, "energy_above_hull_meV_per_atom": 60, "cohesive_energy_eV_per_atom": 3.27, "band_gap_eV": 0.0, "states_at_fermi_level_per_eV_per_atom": 0.35, "unenhanced_sommerfeld_coefficient_mJ_per_K2_per_mol_of_atoms": 0.83, "density_g_per_cm3": 7.46, "volume_Å3_per_atom": 22.62, "magnetic_order": "none", "dimensions_of_bonding": 3, "is_polar": false, "nearest_neighbours_Å": {"Pd–Pd": 2.71, "Pd–Ag": 2.74, "Ag–Ag": 2.8, "Sr–Pd": 2.99}, "neighbours": {"Sr": "5 Pd (1 at 2.99, 2 at 3.06 and 2 at 3.28 Å) and 6 Ag at 3.31 to 3.47 Å", "Pd": "1 Pd at 2.71 Å, 3 Ag (1 at 2.74 and 2 at 2.82 Å) and 5 Sr (1 at 2.99, 2 at 3.06 and 2 at 3.28 Å)", "Ag1": "2 Pd at 2.74 Å (180° apart), 6 Ag (4 at 3.08 and 2 at 3.18 Å) and 4 Sr at 3.31 Å [distorted cuboctahedron]", "Ag2": "5 Ag (2 at 2.80, 2 at 3.08 and 1 at 3.18 Å), 2 Pd at 2.82 Å and 4 Sr (1 at 3.34, 1 at 3.38 and 2 at 3.47 Å)"}, "shortest_distances_of_other_pairs_Å": {"Sr–Sr": 3.82}, "lowest_mixture_of_other_formulas": [{"formula": "SrAg2", "space_group": "Imma", "share_of_atoms": 0.357, "formation_energy_eV_per_atom": -0.287, "structure_is_from": "the Materials Project"}, {"formula": "SrPd2", "space_group": "Fd-3m", "share_of_atoms": 0.357, "formation_energy_eV_per_atom": -0.661, "structure_is_from": "the Materials Project"}, {"formula": "SrPdAg4", "space_group": "P-6m2", "share_of_atoms": 0.286, "formation_energy_eV_per_atom": -0.274, "structure_is_by_analogy": true}], "energy_above_that_mixture_meV_per_atom": 60}, "notes_on_the_results": {"notes": ["No lower state came from starting with parallel spins."]}, "run_times": {"relaxation_and_ground_state": ["The learned potential PET-MAD, first guess at the structure, which DFT may not use (7 atoms): 10 s on 4 vCPUs (Intel Xeon).", "r²SCAN single point, 4 runs (7 atoms): from 10 s (200 k-points, light settings) to 15 s (200 k-points, spin-polarised, light settings) on 4 vCPUs (AMD EPYC), summing to 50 s.", "r²SCAN single point (7 atoms, 576 k-points): 10 s on 16 vCPUs (AMD EPYC).", "r²SCAN relaxation, 2 runs (7 atoms): 10 s (240 k-points, 4 steps) and 20 s (288 k-points, 9 steps) on 16 vCPUs (AMD EPYC).", "r²SCAN single point with band energies (7 atoms, 300 k-points, bands at 424 k-points): 15 s on 16 vCPUs (AMD EPYC).", "Together these used 19 vCPU-minutes."]}}